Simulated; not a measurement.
{"formula": "AgSbF6", "space_group": "R-3", "property": "effective masses", "method": {"name": "r²SCAN without spin–orbit coupling or phonons, as the bare bands' conductivity masses, averaged over each edge's carriers at 300 K", "program": "The DFT code and BoltzTraP2 26.3.1", "known_error": "We have no test on bands as narrow as its holes', whose masses depend strongly on the functional, and whose real carriers often hop as small polarons, while in our tests the electrons' masses of 12 semiconductors were 8% off HSE06's."}, "notes": ["A carrier's mass is the harmonic mean over directions.", "The distance to the next band is the least at one k-point, among the states within 0.1 eV of the edge.", "Spin–orbit coupling on its heavy atoms can change the masses markedly.", "Spin–orbit coupling splits a degenerate valence top, and can make the holes' density-of-states mass lighter.", "The remaining notes are on the crystal's structure and ground state.", "r²SCAN puts Cu's and Ag's filled d levels too high, so such a compound's gap is typically 1 to 2 eV too narrow, and can close."], "values": {"electron_mass_mₑ": 0.64, "electron_masses_by_direction_mₑ": {"in the ab plane": 0.67, "along c": 0.6}, "electron_density_of_states_mass_mₑ": 0.64, "effective_density_of_conduction_states_at_300_K_per_cm3": 1.3e+19, "conduction_bottom_at": "Γ", "distance_to_the_next_conduction_band_eV": 4.16, "hole_mass_mₑ": 12, "hole_masses_by_direction_mₑ": {"in the ab plane": 20, "along c": 6.6}, "hole_density_of_states_mass_mₑ": 30, "effective_density_of_valence_states_at_300_K_per_cm3": 4e+21, "valence_top_at": "Γ", "distance_to_the_next_valence_band_eV": 0.0}, "structure": {"cell": {"a": 5.275, "c": 15.747}, "sites": [["Ag", "3a", 0, 0, 0], ["Sb", "3b", 0, 0, 0.5], ["F", "18f", -0.0118, 0.2867, 0.5701]], "relaxed_in": "r²SCAN", "starting_structure": "a calculated one from the Alexandria database"}, "ground_state": {"method": "r²SCAN", "program": "dft", "energy_above_hull_meV_per_atom": 0, "magnetic_order": "none"}, "notes_on_the_results": {"notes": ["Two bands meet at the valence top, to within 5 meV."]}, "run_times": {"this_property": ["r²SCAN single point with band energies, 2 runs (8 atoms, 81 k-points): 3 s (bands at 1 k-point) and 5 s (bands at 78 k-points) on 4 vCPUs (AMD EPYC).", "r²SCAN single point with band energies, 4 runs (8 atoms, 81 k-points): from 6 s (bands at 293 k-points) to 9 s (bands at 233 k-points) on 16 vCPUs (Intel Xeon), summing to 29 s.", "BoltzTraP2, band interpolation and Boltzmann transport (8 atoms, 3 bands, 576 irreducible k-points): 11 s on 4 vCPUs (AMD EPYC).", "Together these used 9.0 vCPU-minutes."]}}